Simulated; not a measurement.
{"material": "amorphous Si₈₇Li₁₃ oxide", "family": "silicate glasses and oxynitrides", "design": {"base": "Si", "second": "Li", "second_percent": 13, "third": null, "third_percent": 0, "fourth": null, "fourth_percent": 0, "nitrogen": 0}, "nominal_atomic_percent": {"Li": 4.63, "O": 64.35, "Si": 31.02}, "method": "One cell of this glass, which learned potentials quenched from the melt and DFT then relaxed. One cell's values scatter about the glass's. Springs kept the hot anions from pairing. So fast a quench leaves more disorder than a real glass has, and the composition may really crystallise or unmix. VASP then calculated the cells in r²SCAN+rVV10 at one k-point, without spin. A cell counts as relaxed if no force is over 0.15 eV/Å. A learned potential proposes how the ions follow a strain or a field, and directions in which it slides are pinned. That can leave one cell's modulus a fifth too high. The moduli are Voigt's averages, an upper bound. Neighbours are counted within 1.32 times the cation's usual distance to its three nearest anions, and their means are over the cations. The mean bond length averages each kind of bond's median. The formation energy is from the elements' crystals and molecules, whose runs had their own cutoff and k-meshes, with no correction. The electrons' responses are plain r²SCAN's. The spectrum is of independent electrons on a finer mesh, with the empty bands raised by HSE06's shift. Tauc's line is fitted where α is 30,000 to 200,000 per cm, and no gap is given where it ends well below the cells' lowest transitions. The index is at 633 nm, from ε∞ in a finite field, with that spectrum's dispersion.", "check_against_measurements": {"summary": "Against measurements on dense films and bulk glasses of oxides and oxynitrides, this method's mean error, and its root-mean-square error in a change, were: density 1% low and 5% (45 cases); Young's modulus 18% low and 21% (29 cases); index 1% high and 3% (34 cases); dielectric constant κ 3% low and 37% (76 cases); Tauc gap 13% low and 23% (31 cases, and 1 with no value). Over amorphous materials of all sorts, they were 1% high and 2% for 50 bond lengths, and 1% high and 13% for 53 coordination numbers. No formation energy or thermal conductivity was compared.", "properties": {"density": {"bar": "met", "least_change_taken_as_resolved": "12%"}, "Young's modulus": {"bar": "missed, with an error in a change of 21% (23% among films), against a bar of 11% and 64% for predicting no change", "least_change_taken_as_resolved": "26%"}, "refractive index": {"bar": "missed, with an error in a change of 4.1% among films, against a bar of 3.5% and 19% for predicting no change", "least_change_taken_as_resolved": "7%"}, "dielectric constant κ": {"bar": "missed, with an error in a change of 37% (45% among films), against a bar of 15% and 90% for predicting no change", "least_change_taken_as_resolved": "45%"}, "Tauc gap": {"bar": "missed, with an error in a change of 23%, against a bar of 9% and 39% for predicting no change", "least_change_taken_as_resolved": "26%"}, "mean bond length": {"bar": "missed, with an error in a change of 2.7% among films, against a bar of 2% and 22% for predicting no change", "least_change_taken_as_resolved": "4%"}, "mean coordination number": {"bar": "missed, with an error in a change of 13% (15% among films), against a bar of 10% and 69% for predicting no change", "least_change_taken_as_resolved": "17%"}}}, "atoms_in_the_cell": {"Li": 6, "O": 65, "Si": 31}, "density_g_per_cm3": 2.162, "youngs_modulus_gpa": 63.145, "mean_coordination": 3.865, "mean_bond_length_angstrom": 1.655, "formation_energy_ev_per_atom": -2.916, "bulk_modulus_gpa": 34.756, "shear_modulus_gpa": 26.372, "failures": [], "structure_from_the_learned_potential": {"cubic_cell_side_angstrom": 11.437, "positions_angstrom": {"Li": [[7.86, 4.401, 6.867], [0.279, 7.465, 3.546], [0.967, 6.766, 6.508], [10.051, 6.332, 7.1], [0.173, 10.515, 11.147], [1.172, 8.708, 1.006]], "O": [[3.105, 6.932, 4.607], [10.415, 0.505, 7.779], [9.196, 1.614, 9.716], [7.085, 3.919, 2.633], [8.81, 10.728, 2.069], [6.752, 5.938, 9.744], [5.496, 8.53, 9.323], [3.667, 10.376, 9.644], [1.459, 4.975, 5.321], [11.184, 9.909, 1.319], [9.938, 1.032, 5.261], [10.065, 8.815, 3.486], [6.627, 5.881, 5.907], [4.099, 4.846, 5.824], [10.729, 3.571, 5.715], [3.315, 0.229, 6.703], [6.115, 11.038, 10.215], [0.607, 4.994, 10.197], [9.458, 2.78, 2.491], [10.826, 5.019, 3.464], [8.952, 2.555, 7.216], [5.505, 10.56, 7.71], [7.282, 1.711, 11.426], [3.994, 3.834, 1.243], [4.395, 6.393, 10.472], [3.954, 6.531, 2.16], [9.166, 6.463, 10.5], [11.063, 3.119, 8.64], [2.033, 3.879, 8.276], [6.765, 2.131, 8.917], [11.115, 6.549, 0.754], [11.049, 7.5, 5.507], [5.984, 3.998, 7.36], [5.02, 10.722, 5.111], [8.468, 7.75, 5.329], [6.248, 11.172, 1.345], [7.378, 1.25, 3.128], [8.715, 5.477, 8.039], [6.228, 5.693, 0.907], [8.269, 3.085, 4.795], [1.433, 9.316, 10.663], [7.041, 6.474, 3.389], [2.778, 2.776, 10.521], [4.779, 6.413, 7.808], [8.753, 5.692, 1.56], [4.173, 2.35, 8.409], [9.112, 8.262, 1.101], [1.787, 8.042, 2.631], [5.687, 1.449, 6.557], [6.816, 10.002, 3.506], [4.27, 8.955, 3.252], [2.961, 7.947, 8.89], [0.176, 5.685, 7.716], [1.621, 10.056, 8.1], [9.994, 9.935, 5.928], [1.774, 1.239, 8.484], [3.01, 4.517, 3.415], [11.218, 3.908, 0.96], [0.818, 0.051, 6.128], [5.277, 3.909, 10.548], [4.713, 1.488, 0.132], [8.265, 3.966, 10.26], [1.936, 5.369, 1.04], [0.524, 2.96, 3.468], [5.901, 8.194, 5.1]], "Si": [[0.551, 4.495, 8.648], [0.275, 4.16, 4.583], [5.652, 2.474, 7.821], [7.344, 11.168, 2.525], [3.245, 5.09, 1.915], [9.491, 2.519, 5.686], [5.208, 10.126, 9.241], [10.813, 3.647, 2.474], [5.68, 5.467, 10.84], [2.357, 9.392, 9.413], [9.844, 9.468, 1.977], [8.006, 2.726, 3.209], [9.993, 1.965, 8.372], [1.875, 0.034, 7.373], [9.506, 6.786, 0.604], [4.173, 2.985, 11.326], [4.428, 7.311, 9.12], [2.973, 5.334, 4.792], [5.461, 9.472, 4.21], [9.911, 8.517, 5.084], [4.889, 0.019, 6.52], [6.069, 0.622, 0.03], [5.324, 5.357, 6.743], [7.058, 7.096, 4.892], [7.848, 2.424, 10.095], [2.654, 2.54, 8.908], [0.52, 5.216, 0.321], [7.258, 5.463, 2.133], [10.645, 11.374, 6.256], [3.237, 7.696, 3.111], [8.3, 5.465, 9.55]]}}, "structure_relaxed_by_dft": {"cubic_cell_side_angstrom": 11.445, "positions_angstrom": {"Li": [[7.868, 4.411, 6.859], [0.273, 7.486, 3.543], [0.977, 6.799, 6.521], [10.059, 6.372, 7.13], [0.178, 10.538, 11.154], [1.173, 8.727, 0.999]], "O": [[3.114, 6.935, 4.603], [10.419, 0.515, 7.781], [9.209, 1.621, 9.73], [7.082, 3.919, 2.64], [8.81, 10.732, 2.061], [6.757, 5.941, 9.757], [5.501, 8.53, 9.336], [3.668, 10.376, 9.645], [1.46, 4.983, 5.32], [11.188, 9.909, 1.313], [9.934, 1.034, 5.266], [10.071, 8.83, 3.485], [6.636, 5.883, 5.913], [4.106, 4.85, 5.828], [10.738, 3.565, 5.721], [3.321, 0.231, 6.701], [6.116, 11.04, 10.229], [0.623, 5.0, 10.2], [9.461, 2.786, 2.5], [10.819, 5.025, 3.471], [8.952, 2.566, 7.229], [5.507, 10.565, 7.718], [7.287, 1.71, 11.44], [3.993, 3.83, 1.243], [4.392, 6.392, 10.476], [3.96, 6.532, 2.159], [9.167, 6.468, 10.514], [11.072, 3.128, 8.649], [2.036, 3.881, 8.268], [6.772, 2.13, 8.933], [11.119, 6.541, 0.759], [11.062, 7.512, 5.499], [5.991, 3.998, 7.367], [5.031, 10.724, 5.117], [8.478, 7.747, 5.322], [6.245, 11.186, 1.356], [7.391, 1.246, 3.141], [8.725, 5.48, 8.051], [6.22, 5.694, 0.912], [8.272, 3.093, 4.806], [1.427, 9.32, 10.662], [7.031, 6.477, 3.389], [2.776, 2.784, 10.521], [4.786, 6.413, 7.816], [8.751, 5.69, 1.564], [4.182, 2.351, 8.42], [9.116, 8.26, 1.109], [1.792, 8.048, 2.627], [5.7, 1.448, 6.565], [6.827, 10.002, 3.51], [4.285, 8.953, 3.252], [2.965, 7.955, 8.887], [0.184, 5.696, 7.714], [1.629, 10.06, 8.092], [9.996, 9.944, 5.931], [1.779, 1.239, 8.482], [3.022, 4.518, 3.42], [11.223, 3.908, 0.958], [0.815, 0.058, 6.133], [5.279, 3.91, 10.554], [4.715, 1.489, 0.122], [8.27, 3.97, 10.277], [1.936, 5.363, 1.047], [0.531, 2.973, 3.469], [5.907, 8.198, 5.11]], "Si": [[0.556, 4.502, 8.648], [0.269, 4.168, 4.59], [5.663, 2.473, 7.83], [7.348, 11.174, 2.53], [3.249, 5.087, 1.917], [9.493, 2.523, 5.699], [5.215, 10.128, 9.249], [10.82, 3.648, 2.475], [5.68, 5.469, 10.847], [2.357, 9.398, 9.41], [9.844, 9.474, 1.974], [8.008, 2.729, 3.218], [10.0, 1.975, 8.381], [1.882, 0.036, 7.369], [9.51, 6.782, 0.611], [4.172, 2.985, 11.33], [4.43, 7.313, 9.126], [2.977, 5.335, 4.798], [5.472, 9.476, 4.216], [9.915, 8.527, 5.082], [4.899, 0.02, 6.524], [6.071, 0.621, 0.034], [5.332, 5.357, 6.751], [7.061, 7.096, 4.895], [7.855, 2.424, 10.11], [2.659, 2.543, 8.908], [0.524, 5.214, 0.317], [7.253, 5.463, 2.135], [10.648, 11.385, 6.257], [3.245, 7.699, 3.106], [8.304, 5.467, 9.563]]}}, "run_times": ["melt and quench on the learned potential PET-MAD-S 1.6 (with VASP's single points, to correct its pressure), 6 runs (99 to 102 atoms): 6,910 to 7,664 s each on 4 vCPUs (AMD EPYC).", "r²SCAN+rVV10 relaxation in VASP, 6 runs (99 to 102 atoms): 218 to 814 s each on 16 vCPUs (AMD EPYC, Intel Xeon).", "r²SCAN response to a field in VASP, 4 runs (99 to 102 atoms): 587 to 1,632 s each on 16 vCPUs (AMD EPYC, Intel Xeon).", "r²SCAN response to a field in VASP (again, by damped steps, as the Born charges had missed their sum rule), 4 runs (99 to 102 atoms): 916 to 2,274 s each on 16 vCPUs (AMD EPYC, Intel Xeon).", "r²SCAN+rVV10 force constants in VASP, 4 runs (99 to 102 atoms): 492 to 1,027 s each on 16 vCPUs (AMD EPYC, Intel Xeon).", "r²SCAN+rVV10 elastic constants in VASP, 6 runs (99 to 102 atoms): 599 to 1,128 s each on 16 vCPUs (AMD EPYC, Intel Xeon).", "HSE06 levels in VASP, 4 runs (99 to 102 atoms): 113 to 153 s each on 16 vCPUs (AMD EPYC, Intel Xeon).", "r²SCAN optical spectrum in VASP, 4 runs (99 to 102 atoms): 320 to 1,031 s each on 16 vCPUs (AMD EPYC, Intel Xeon)."]}